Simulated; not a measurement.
{"formula": "Li2CoF5", "space_group": "C2/c", "property": "refractive index and optical absorption", "method": {"name": "r²SCAN+U by independent particles, moved to HSE06's gap, without excitons, local fields, phonons or spin–orbit coupling", "program": "dft", "known_error": "We have no test on magnets, and in our tests on 54 other crystals with direct gaps over 1.2 eV, it missed the refractive index measured below the gap by 3% on average."}, "notes": ["In a magnet one shift for all transitions is crude, and those within an ion's own shell, which colour many such crystals, are missing.", "The onsets share the error of HSE06's gap. In our tests on 44 magnetic insulators of 3d metals, HSE06 missed the measured gap, mostly an edge of absorption, by 0.7 eV on average, and was usually too wide.", "The remaining notes are on the crystal's structure and ground state.", "In our tests on five chlorides and bromides, the gap in r²SCAN with a U was up to 1.5 eV too narrow. We have tested no fluoride, whose gap may be several eV too narrow.", "r²SCAN+U can choose the wrong magnetic order, or give one to a crystal that really has none."], "structure": {"cell": {"a": 9.872, "b": 5.053, "c": 7.062, "beta": 112.16}, "sites": [["Li", "8f", 0.1299, 0.483, 0.2244], ["Co", "4a", 0, 0, 0], ["F", "4e", 0, 0.8194, 0.25], ["F", "8f", 0.0831, 0.3281, 0.452], ["F", "8f", 0.1824, 0.14, 0.1445]], "relaxed_in": "r²SCAN+U (U = 2.3 eV on Co)", "starting_structure": "a guess, made by putting other elements into another crystal's structure, and relaxing or resizing it with learned potentials"}, "values": {"refractive_index_at_long_wavelengths": 1.53, "electronic_permittivity": 2.35, "refractive_index_at_589_nm": 1.55, "refractive_index_at_589_nm_by_polarisation": {"at 13° from c": 1.5, "along b": 1.56, "at 35° from a": 1.61}, "birefringence_at_long_wavelengths": 0.097, "birefringence_at_589_nm": 0.109, "abbe_number": 31, "onset_of_direct_absorption_at_1_per_μm_eV": 4.3, "onset_above_band_gap_eV": 0.08, "onset_of_direct_absorption_at_10_per_μm_eV": 5.02, "direct_absorption_at_589_nm_per_μm": 0, "efficiency_of_an_ideal_solar_cell_0.5_μm_thick_by_direct_absorption_percent": 0.0}, "ground_state": {"method": "r²SCAN+U", "program": "dft", "energy_above_hull_meV_per_atom": 4, "magnetic_order": "antiferromagnetic"}, "notes_on_the_results": {"notes": ["Every transition is moved up by 1.66 eV, which makes the least direct gap 4.22 eV, as in HSE06. That is also its band gap, to within 0.02 eV.", "The transition across r²SCAN+U's least direct gap is forbidden or nearly so: its Kane energy 2|p|²/m is under 0.01 eV. No transition at that point up to 3.0 eV higher has a mean Kane energy of 1 eV.", "Some polarisation reaches 1 per μm at 4.26 eV, and at 4.44 eV all of them do, a spread of 0.17 eV. The first polarisation lies at 3° from a and the last at 5° from c, 69° apart. In between, the strongest absorption falls back to 1.3 per μm, at 4.37 eV.", "Up to 11 eV, the mean ε₂, smoothed by 0.1 eV, has peaks of 1.9 at 5.7 eV, 1.6 at 7.0 eV, 2.3 at 7.8 eV and 0.78 at 9.0 eV."]}, "run_times": {"this_property": ["HSE06 single point with band energies (32 atoms, 24 k-points, bands at 4 k-points, spin-polarised): 40 s on 16 vCPUs (AMD EPYC).", "r²SCAN+U single point with independent-particle optics (32 atoms, 120 k-points, 215 bands, k·p interpolation between the k-points, spin-polarised): 79 s on 16 vCPUs (AMD EPYC).", "r²SCAN+U single point with independent-particle optics (32 atoms, 120 k-points, 1 k-point for the optics, 66 empty bands, spin-polarised): 38 s on 16 vCPUs (AMD EPYC).", "Together these used 42 vCPU-minutes."]}}